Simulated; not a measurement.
{"formula": "ScPdAl", "space_group": "P-62m", "property": "plasma frequency and Fermi velocity", "method": {"name": "r²SCAN", "program": "The DFT code and BoltzTraP2 26.3.1", "known_error": "In our tests on 28 metals, its plasma frequencies missed the measured ones by 13% in the median and were mostly too high, most of all in the magnets Fe and FeSn, at 1.7 and 2.6 times the measured."}, "notes": ["BoltzTraP2 interpolated the bands from 294 irreducible k-points. The sums over the Fermi surface are at 300 K, without spin–orbit coupling. The plasma frequency is Drude's, unscreened. All electrons are taken to have one mean free path λ, which isn't calculated. Correlations that make electrons heavier are left out."], "caution": "The crystal's structure or ground state is in some doubt; see the notes after the results.", "values": {"plasma_frequency_eV": 3.91, "rms_fermi_velocity_1e5_m_per_s": 3.63, "resistivity_times_mean_free_path_1e-16_ohm_m2": 13.5, "lowest_plasma_frequency_eV": 3.18, "highest_plasma_frequency_eV": 5.07, "resistivity_times_mean_free_path_along_best_axis_1e-16_ohm_m2": 8.41, "resistivity_times_mean_free_path_along_worst_axis_1e-16_ohm_m2": 19.5}, "structure": {"cell": {"a": 7.304, "c": 3.406}, "sites": [["Sc", "3f", 0.4043, 0, 0], ["Pd", "1a", 0, 0, 0], ["Pd", "2d", "1/3", "2/3", 0.5], ["Al", "3g", 0.7374, 0, 0.5]], "relaxed_in": "r²SCAN", "starting_structure": "a calculated one from the Open Quantum Materials Database"}, "ground_state": {"method": "r²SCAN", "program": "dft", "energy_above_hull_meV_per_atom": 16, "magnetic_order": "none"}, "notes_on_the_results": {"notes": ["The plasma frequency is 3.18 eV in the ab plane and 5.07 along c, with a root mean square of 3.91. On their own k-mesh, these sums have 0.78 states per eV and atom at the Fermi level.", "The resistivity times λ is 19.5 × 10⁻¹⁶ Ω m² in the ab plane and 8.41 along c, with a harmonic mean of 13.5.", "The remaining notes are on the crystal's structure and ground state.", "The crystal lies 16 meV per atom above another structure of this formula, one built by analogy with a form of ScPdGa, in space group Pnma."]}, "run_times": {"this_property": ["r²SCAN single point with band energies, 2 runs (9 atoms, 432 k-points): 22 s (bands at 64 k-points) and 22 s (bands at 120 k-points) on 4 vCPUs (AMD EPYC).", "r²SCAN single point with band energies, 3 runs (9 atoms, 432 k-points): from 11 s (bands at 294 k-points) to 16 s (bands at 320 k-points) on 16 vCPUs (AMD EPYC), summing to 41 s.", "BoltzTraP2, band interpolation and Boltzmann transport, 3 runs (9 atoms, 6 bands): from 6 s (64 irreducible k-points) to 7 s (294 irreducible k-points) on 4 vCPUs (AMD EPYC), summing to 19 s.", "Together these used 15 vCPU-minutes."]}}